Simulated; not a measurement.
{"formula": "Ru2Si", "space_group": "Pnma", "property": "dilute substitutional solute", "of": {"solute": "Sb"}, "method": {"name": "r²SCAN supercell, relaxed in a fixed cell and corrected for its strain", "program": "dft", "known_error": "In pure non-magnetic metals, plain r²SCAN missed 22 measured heats of solution by 0.13 eV on average and up to 0.5, 32 changes of volume by 0.6 Å³ and up to 3.8, with transition metals' the worst, and 18 bindings with a vacancy by 0.07 eV and up to 0.2, and all three heats at saturation were 0.3 to 0.7 eV too high; no compound was checked."}, "notes": ["One atom of Sb took the place of one of Si or Ru in a supercell of 72 atoms that repeats every 9.9 Å, and the atoms were relaxed in the fixed cell. Each of three unlike sites was calculated.", "An element's sites are numbered in the order in which the structure lists them."], "structure": {"cell": {"a": 5.262, "b": 4.004, "c": 7.395}, "sites": [["Ru", "4c", 0.0142, 0.25, 0.2124], ["Ru", "4c", 0.1671, 0.25, 0.5651], ["Si", "4c", 0.2001, 0.25, 0.9022]], "relaxed_in": "r²SCAN", "starting_structure": "a calculated one from the Materials Project"}, "values": {"replaces": "Si", "heat_of_solution_from_its_element_eV": 0.69, "chemical_potential_of_the_replaced_atom_for_that_heat_from_its_element_eV": -1.32, "heat_of_solution_at_saturation_eV": 1.12, "change_of_volume_Å3_per_solute_atom": 8.4}, "ground_state": {"method": "r²SCAN", "program": "dft", "energy_above_hull_meV_per_atom": 39, "magnetic_order": "none"}, "notes_on_the_results": {"notes": ["Its heat of solution on Si is 0.69 eV, counted from rhombohedral Sb (space group R-3m). By these energies the host lies above a mixture of other phases, and so can't grow in equilibrium. The conditions that those would set stand in for its growth, with a chemical potential, counted from the element at 0 K, of −1.32 eV for Si. The heat would be 1.76 eV on Ru1 and 1.95 eV on Ru2. At saturation the heat on Si is 1.12 eV, with chemical potentials, counted from the elements at 0 K, of −0.43 eV for Sb and −1.32 eV for Si, in equilibrium with elemental Ru, solid RuSi from the Materials Project and solid RuSb₂ from the Materials Project. The higher the heat at saturation, the less dissolves. The host lies 39 meV per atom above its competing phases of other formulas, and is taken as level with them for the chemical potentials, which is a convention: setting them by the host and some of those phases could move a heat by many times that much.", "With the Sb on Si, relaxing moves the nearest atoms: 10 Ru by 0.08 Å outwards on average. The Sb stays on the site, and as nearest neighbours has 10 Ru at 2.55 to 2.89 Å. By the cell's stress and the host's bulk modulus, each atom of Sb would swell the crystal by 8.4 Å³, or 65% of a mean atom's volume. For the fixed cell's strain, 0.04 eV has been taken off its energy there. For a large misfit, larger cells changed the heats by up to 0.2 eV in our three tests, and may change them by more. This state has no moments, and no run started with one on the solute.", "On Ru1 the Sb would change the volume by +7.4 Å³, and has 8 Ru at 2.66 to 2.80 Å and 5 Si at 2.74 to 2.95 Å. On Ru2 it would change the volume by +8.3 Å³, and has 8 Ru at 2.69 to 2.89 Å and 5 Si at 2.69 to 3.10 Å.", "No site between the atoms was calculated. Each cell was relaxed again after the Sb had been pushed 0.3 Å off its place, so that no symmetry could hold it. That gained no more than 0.02 eV. A lower form may still have been missed. Zero-point motion and the entropy of vibrations are left out."]}, "run_times": {"this_property": ["Choice of a supercell: 2 s on 16 vCPUs (AMD EPYC).", "r²SCAN single point (12 atoms, 1,080 k-points): 53 s on 16 vCPUs (AMD EPYC).", "r²SCAN single point, 8 runs: from 41 s (12 atoms, 1,080 k-points) to 6.8 min (72 atoms, 180 k-points) on 16 vCPUs (AMD EPYC), summing to 25 min.", "r²SCAN relaxation in a fixed cell, 9 runs (72 atoms, 18 k-points): from 58 s (6 steps) to 96 s (7 steps) on 16 vCPUs (AMD EPYC), summing to 11 min.", "Together these used 9.8 vCPU-hours.", "Its runs, timed or not, include those on the perfect crystal, but not any shared ones behind its elements' energies and its competing phases."]}}